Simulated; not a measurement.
{"formula": "BiInO3", "space_group": "Pna2_1", "property": "point defect", "of": {"defect": "Bi vacancy"}, "method": {"name": "HSE06 supercell at one k-point, with the atoms held where r²SCAN left them after a search in PBEsol, and corrected for its size", "program": "VASP 6.6.1, with our DFT code for the band gap and the permittivities, and pydefect 0.10.1 for the correction", "known_error": "This sort of defect wasn't checked systematically, but donors' levels deeper than 0.1 eV were 0.3 eV from measured ones on average, and anion vacancies' 0.5 eV."}, "notes": ["Charges from +1 to −3 were calculated, in a supercell of 80 atoms whose images lie 11.2 Å apart. There, at one mean-value k-point, away from Γ, VASP relaxed 47 defect structures with PBEsol, and then, with r²SCAN, the best at each charge that the defect held. A relaxation stops, often at its first step in the second functional, once it is predicted to gain under 4 meV more in the first or 8 meV in the second, and that gain is counted. One that runs out of steps may have up to 50 meV left. The size correction (after Kumagai and Oba) uses a static permittivity of 18 to 79 by axis.", "At a charge of −1 or above, the vacancy's holes can bond the anions around it in many ways. So further starting structures brought those anions together, or moved one towards the empty site. The most promising new structures, if any, were also relaxed in r²SCAN, and count where it finds them clearly lower. A still lower one isn't ruled out.", "In such a compound of Bi, HSE06's gap may be too wide as well as too narrow, and the levels' depths err with it.", "The remaining notes are on the crystal's structure and ground state.", "With spin–orbit coupling a gap in r²SCAN is usually too narrow, so it needn't be nearer the real one than the gap without."], "caution": "Some of these results are doubtful; see the notes after them.", "structure": {"cell": {"a": 5.965, "b": 5.624, "c": 8.436}, "sites": [["Bi", "4a", 0.062, 0.0049, 0], ["In", "4a", 0.0023, 0.5023, 0.2208], ["O", "4a", 0.0457, 0.611, 0.4619], ["O", "4a", 0.1671, 0.163, 0.2254], ["O", "4a", 0.2045, 0.197, 0.6427]], "relaxed_in": "r²SCAN", "starting_structure": "a calculated one from the Materials Project"}, "values": {"host_band_gap_eV": 4.18, "stable_charges": null, "transition_levels": [{"charges": "+1/-1", "above_valence_band_eV": null, "below_conduction_band_eV": null}, {"charges": "-1/-3", "above_valence_band_eV": null, "below_conduction_band_eV": null}]}, "ground_state": {"method": "r²SCAN", "program": "our DFT code", "energy_above_hull_meV_per_atom": 29, "magnetic_order": "none"}, "notes_on_the_results": {"notes": ["VASP then ran HSE06 on four of the defect's structures and on the perfect cell, with the atoms held. Those are the states that were stable in r²SCAN or might become so, and the hybrid hasn't tested any other charge. The valence-band top is the perfect cell's highest level, moved by r²SCAN's step from its k-point to the true top, and the gap of 4.2 eV is HSE06's by our DFT code. These values leave out spin–orbit coupling, which narrows the ground state's gap by 0.41 eV.", "As the Fermi level rises through the gap, the defect's charge seems to go from +1 to −1, then −3. (+1/−1) isn't settled, and came out 0.88 eV above the valence-band top and 3.30 eV below the conduction-band bottom. It takes more than one electron at once (negative U), and there the charge 0 lies 0.31 eV higher. (−1/−3) isn't settled: at a charge of −2, the search for a trapped hole found only one that has at most a quarter of its orbital on any one atom, and whose depth this method can't give. Such a carrier can still be a small polaron that one atom shares with its neighbours. By r²SCAN or r²SCAN+rVV10, with the self-interaction taken out, most that we examined had over two thirds of their orbital on seven atoms. Whatever that state's energy, the charges −1 and −3 cross 0.92 eV above the valence-band top and 3.25 eV below the conduction-band bottom. The charge of −1 may not be stable at all, since the state at a charge of −2 may lie lower.", "Counting from the valence-band top, the study from r²SCAN's energies, in the same gap, has (+1/−3) unsettled at 0.99 eV. Not all of that study's levels are settled.", "At a charge of −3, its 5 nearest O (at first 2.19 to 2.53 Å away) move by 0.1 to 0.7 Å outwards. At a charge of −1, its 5 nearest O (at first 2.19 to 2.53 Å away) move by up to 0.6 Å outwards. At a charge of +1, its 5 nearest O (at first 2.19 to 2.53 Å away) move by up to 0.6 Å outwards and 0.1 Å inwards.", "The study in r²SCAN has these doubts, which the hybrid hasn't tested. With the Fermi level at the conduction-band bottom, In on Bi's site and a distant vacancy of In together cost 1.2 eV less, so there this vacancy may turn into such a pair.", "The remaining notes are on the crystal's structure and ground state.", "Without spin–orbit coupling, a wide gap in r²SCAN of an oxide of Bi is typically within about 10% of the measured edge of absorption."]}, "run_times": {"this_property": ["Our DFT code, r²SCAN single point (20 atoms, 36 k-points): 16 s on 4 vCPUs (AMD EPYC).", "Our DFT code, HSE06 single point with band energies (20 atoms, 24 k-points, bands at 7 k-points): 2.0 min on 16 vCPUs (AMD EPYC).", "Our DFT code, r²SCAN single point with band energies (20 atoms, 64 k-points, bands at 4 k-points): 19 s on 4 vCPUs (AMD EPYC).", "Our DFT code, r²SCAN DFPT Γ-point phonons, permittivity and Born charges with their ground state (20 atoms, 36 k-points, further k-points of its own for the field's response): 62 s on 16 vCPUs (AMD EPYC).", "pydefect, finite-size charge corrections, 58 runs: 2 to 4 s each on 4 vCPUs (AMD EPYC), summing to 2.4 min.", "Its runs, timed or not, include those on the perfect crystal, and the semilocal search for the defect's structures."]}}